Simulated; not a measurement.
{"subject": "Diffusion of one Fe adatom on Si(100)-(2×1), with one OH and one H on each dimer, and every OH on the same side of the row", "series": ["Adatoms on Si(100)-(2×1), with one OH and one H on each dimer, and every OH on the same side of the row, in which the adatom changes"], "substrate": "The cell has H₂₄O₄Si₅₆ and one adatom, in 10.87 × 10.87 Å at 90°, and is 26.5 Å high. The slab was cut from the bulk crystal, with 7 atomic layers and an H-capped back. The lowest 2 layers and their H are held. The best arrangements from annealing with the learned potential PET-MAD-S were at most 0.01 eV lower in DFT. Its lattice constants are r²SCAN+rVV10's. The clean slab was relaxed in each semilocal method, also from one random shake, which found nothing lower by over 0.02 eV.", "method": {"r²SCAN+rVV10": "Plane-wave PAW in the DFT code, with a cutoff of 570 eV (the middle of a smooth one), 2 × 2 k-points shifted off Γ, Gaussian smearing of 0.01 eV extrapolated to zero, and a dipole correction. Spin is collinear, with a free moment. Each site and saddle is converged to 0.03 eV/Å on DFT's own forces, and each saddle's DFT curvature along its path is negative or nearly zero, unless a doubt says otherwise. Forces had an SCF tolerance of 1e-6 eV an atom, which is looser than the default. Each energy had the default, and the program's search for lower electronic states.", "rev-vdW-DF2": "Converged in the same way in the same cell, with a cutoff of 510 eV. r²SCAN+rVV10's points didn't give its barriers, so it had a search of its own, from those paths.", "PBEsol": "Converged in the same way in the same cell, with a cutoff of 510 eV. r²SCAN+rVV10's points didn't give its barriers, so it had a search of its own, from those paths.", "HSE06+D3(BJ)": "Single points on r²SCAN+rVV10's structures, at 510 eV, with the search for lower electronic states. D3 has its published weights, under which its coefficients can jump along a path, so the barriers are HSE06's without it. Only each route's highest saddle was repeated.", "search": "The learned potential PET-OMat-S v1.0.0, corrected to this case's 839 r²SCAN+rVV10 points, proposed the structures. From 25 unlike places it found 42 sites and traced 209 paths between sites. Exchange with the surface's atoms isn't covered. Every energy here is DFT's, but which sites a saddle joins, and the stability of each point in other directions, rest on that corrected potential. Two uncorrected potentials also relaxed starts on and between the surface's caps. DFT tried 3 proposals of theirs, which gave a site under the lowest until then. Routes that stop at a minimum beneath the surface weren't sought.", "left_out": "The energies have no zero-point or thermal part, and no spin–orbit coupling. The cell is neutral, and the surface has no defects but those named."}, "known_errors": ["Against 87 measured barriers on flat faces, mostly of metals, r²SCAN+rVV10's median error is 26% (0.08 eV), more often too high than too low, which misses our mark of 20%. Between cases that share an adatom or a substrate and differ by over 0.1 eV, it has the right order in 169 of 186 pairs, with a mean error of 47% of the mean difference. The measurements have errors too, and those of different laboratories sometimes differ severalfold. Only 9 of them aren't on metals (Ge(001), Si(001), TiO2(110), graphene), and there the median error is 31% (0.09 eV), or 26% in PBEsol.", "Against 26 measured adsorption energies of metal atoms, nearly all on metals, r²SCAN+rVV10's median error is 26% (0.53 eV; always guessing the measured median gives 15%), and it binds too strongly in 21. That misses our mark of 10%.", "A harder search from other starts, begun on another potential, was made for 19 random cases of this sort (4 slower ones, on the less symmetric faces above all, had not ended, and may do worse). It changed 1 of 18 barriers by over 0.03 eV (+0.12 eV), and 3 more had a value in only one of the searches. Rearranged structures are only met by chance, and it met one over 0.1 eV below the usual search's lowest in 4 of those cases. In one its lowest site was 0.1 eV (3%) lower.", "Thicker or wider slabs of this sort weren't tried with an adatom."], "meanings": "An adsorption energy is from the clean slab and the free atom, and is negative where the atom binds. A barrier for hopping is the highest saddle on the lowest route that was found from the adatom's lowest site to a copy of it, less that site's energy. A structure counts as rearranged, and not as a site, if an atom of the slab has left its place, or if the adatom lies over 2 Å below where it would touch the slab from above (by covalent radii). The capping O isn't counted in that height, so a site may lie between the caps or under them. At a site no such O has come off the slab. Hydrogen isn't counted in that height, and at a site the hydrogens may have turned, and one may have left its atom, by up to 4.2 Å.", "doubts": ["Some of these results are doubtful; see the notes after them."], "energies_eV": {"barrier for hopping, in any other direction": {"r²SCAN+rVV10": 1.645, "HSE06": 0.898}, "adsorption energy": {"r²SCAN+rVV10": -3.049, "rev-vdW-DF2": -3.373, "PBEsol": -4.365, "HSE06+D3(BJ)": -1.645}, "adsorption energy in a structure with a surface bond to H opened": {"r²SCAN+rVV10": -2.812, "rev-vdW-DF2": -2.501, "PBEsol": -3.042}, "adsorption energy in the rearranged structure": {"r²SCAN+rVV10": -3.261}}, "not_found": ["r²SCAN+rVV10 has no barrier for hopping in the easiest direction, as it didn't converge on a saddle at the top of the path.", "rev-vdW-DF2 has no barrier for hopping in the easiest direction, as its search ended with no route whose site and highest saddle it had both matched to converged ones.", "PBEsol has no barrier for hopping in the easiest direction, as its search ended with no route whose site and highest saddle it had both matched to converged ones."], "agreement_between_methods": ["The adsorption energy spans 2.720 eV among these 4 methods, or 88% of their mean size.", "The adsorption energy in a structure with a surface bond to H opened spans 0.541 eV among these 3 methods, or 19% of their mean size.", "They agree on the sign of each energy that more than one of them gives."], "routes_in_r²SCAN+rVV10": {"barrier for hopping, in any other direction": "The route runs across the dimer rows. On the corrected potential the route has 11 moves, of 0.0, 1.2, 1.8, 3.3, 0.1, 0.1, 0.4, 0.1, 0.2, 2.2 and 0.0 Å, and advances by (-5.4, 5.4) Å. A move of under 0.3 Å is the surface's own rearrangement, such as a dimer's flip."}, "sites_and_saddles_in_r²SCAN+rVV10": {"lowest site": {"nearest_neighbours_A": "1 Si at 2.11, 1 Si at 2.26, 1 Si at 2.27, 1 Si at 2.32, 1 Si at 2.43, 2 Si at 2.45", "height_over_the_clean_slab's_outermost_atom_A": -2.26, "most_displaced_atom_of_the_slab_but_any_H_that_keeps_its_bond": "O, by 0.37 Å", "adatom's_Bader_charge_e": -0.32, "adatom's_Hirshfeld_moment_muB": 1.51, "cell's_moment_muB": 2.0, "highest_filled_and_lowest_empty_level_at_the_sampled_k_points_from_the_vacuum_eV": {"r²SCAN+rVV10": [-4.43, -3.56], "HSE06+D3(BJ)": [-4.68, -3.24]}, "atoms_around_the_adatom_A": "Fe 0.00 0.00 0.00; Si -1.25 1.35 -1.04; Si -2.13 -0.66 0.37; Si 1.45 -1.44 -0.98; Si 0.66 2.19 0.39; Si 2.38 0.39 0.33; Si -0.33 -2.40 0.32; Si 0.12 -0.09 -2.44; H 2.88 -0.06 1.67; H 0.14 -2.91 1.65; O 0.26 2.82 1.86; H -2.40 0.07 2.49; O -2.91 -0.40 1.83"}, "saddle of the hop in another direction": {"energy_over_the_lowest_site_eV": 1.645, "nearest_neighbours_A": "1 O at 2.28, 1 O at 2.35, 1 Si at 2.37, 1 Si at 2.39, 1 Si at 2.64, 2 Si at 2.68", "height_over_the_clean_slab's_outermost_atom_A": -1.08, "most_displaced_atom_of_the_slab_but_any_H_that_keeps_its_bond": "O, by 0.26 Å", "adatom's_Hirshfeld_moment_muB": 2.8, "cell's_moment_muB": 3.0, "adatom's_rough_share_of_the_motion_along_the_path": 0.81, "atoms_around_the_adatom_A": "Fe 0.00 0.00 0.00; O 0.40 2.15 0.63; O -2.24 -0.35 0.62; Si -1.99 -0.76 -1.04; Si 0.80 2.00 -1.03; Si -0.20 -2.46 -0.94; Si -1.02 1.05 -2.24; Si 2.50 0.22 -0.95; H -2.82 0.40 0.78; H -0.25 2.82 0.88; H 0.16 -2.94 0.44; H 2.96 -0.13 0.43; Si 1.58 -1.55 -2.16; Si 0.29 -0.27 -3.65"}, "other site 1": {"energy_over_the_lowest_site_eV": 0.086, "nearest_neighbours_A": "1 Si at 2.11, 1 Si at 2.27, 2 Si at 2.29, 2 Si at 2.45, 1 Si at 2.46", "height_over_the_clean_slab's_outermost_atom_A": -2.26, "most_displaced_atom_of_the_slab_but_any_H_that_keeps_its_bond": "O, by 0.64 Å", "adatom's_Bader_charge_e": -0.35, "adatom's_Hirshfeld_moment_muB": 1.51, "cell's_moment_muB": 2.0, "highest_filled_and_lowest_empty_level_at_the_sampled_k_points_from_the_vacuum_eV": {"r²SCAN+rVV10": [-4.46, -3.58]}, "atoms_around_the_adatom_A": "Fe 0.00 0.00 0.00; Si -1.27 1.31 -1.04; Si -2.14 -0.68 0.34; Si 0.71 2.14 0.36; Si 1.46 -1.47 -0.99; Si 0.12 -0.13 -2.44; Si 2.41 0.33 0.31; Si -0.34 -2.41 0.32; H 2.90 -0.12 1.65; H 0.13 -2.90 1.65; O -2.97 -0.43 1.78; O 0.50 2.94 1.82; H -2.47 0.00 2.48; H 0.17 2.41 2.55"}, "other site 2": {"energy_over_the_lowest_site_eV": 0.151, "nearest_neighbours_A": "1 Si at 2.12, 1 Si at 2.24, 1 Si at 2.28, 1 Si at 2.32, 1 Si at 2.43, 2 Si at 2.44", "height_over_the_clean_slab's_outermost_atom_A": -2.28, "most_displaced_atom_of_the_slab_but_any_H_that_keeps_its_bond": "O, by 0.61 Å", "adatom's_Bader_charge_e": -0.35, "adatom's_Hirshfeld_moment_muB": 1.5, "cell's_moment_muB": 2.0, "highest_filled_and_lowest_empty_level_at_the_sampled_k_points_from_the_vacuum_eV": {"r²SCAN+rVV10": [-4.37, -3.47]}, "atoms_around_the_adatom_A": "Fe 0.00 0.00 0.00; Si -1.35 1.24 -1.06; Si 0.67 2.10 0.39; Si 1.45 -1.47 -0.98; Si -2.21 -0.62 0.37; Si -0.40 -2.37 0.34; Si 0.10 -0.14 -2.44; Si 2.41 0.29 0.33; H 0.04 -2.86 1.68; H 2.92 -0.19 1.65; H -2.38 0.18 2.48; O -2.94 -0.18 1.79; O 0.47 2.88 1.86; H 0.15 2.33 2.58"}, "other site 3": {"energy_over_the_lowest_site_eV": 0.159, "nearest_neighbours_A": "1 Si at 2.11, 1 Si at 2.27, 1 Si at 2.28, 1 Si at 2.29, 2 Si at 2.44, 1 Si at 2.45", "height_over_the_clean_slab's_outermost_atom_A": -2.27, "most_displaced_atom_of_the_slab_but_any_H_that_keeps_its_bond": "O, by 0.45 Å", "adatom's_Bader_charge_e": -0.36, "adatom's_Hirshfeld_moment_muB": 1.49, "cell's_moment_muB": 2.0, "highest_filled_and_lowest_empty_level_at_the_sampled_k_points_from_the_vacuum_eV": {"r²SCAN+rVV10": [-4.37, -3.5]}, "atoms_around_the_adatom_A": "Fe 0.00 0.00 0.00; Si -1.31 1.29 -1.04; Si 0.66 2.13 0.42; Si 1.47 -1.45 -0.98; Si -2.15 -0.67 0.38; Si -0.34 -2.39 0.33; Si 0.12 -0.11 -2.43; Si 2.41 0.34 0.34; H 0.12 -2.89 1.66; H 2.91 -0.15 1.65; O 0.34 2.84 1.88; H 0.10 2.25 2.60; O -2.94 -0.40 1.83; H -2.43 0.08 2.50"}, "rearranged structure": {"energy_over_the_lowest_site_eV": -0.213, "place": "beneath the surface", "nearest_neighbours_A": "1 Si at 2.18, 1 Si at 2.22, 2 Si at 2.29, 1 Si at 2.56", "height_over_the_clean_slab's_outermost_atom_A": -3.5, "most_displaced_atom_of_the_slab_but_any_H_that_keeps_its_bond": "Si, by 0.35 Å", "adatom's_Bader_charge_e": -0.19, "adatom's_Hirshfeld_moment_muB": 1.6, "cell's_moment_muB": 2.0, "highest_filled_and_lowest_empty_level_at_the_sampled_k_points_from_the_vacuum_eV": {"r²SCAN+rVV10": [-4.25, -3.38]}, "atoms_around_the_adatom_A": "Fe 0.00 0.00 0.00; Si -1.06 1.04 1.59; Si 1.08 -1.09 1.60; Si 1.39 1.37 -1.19; Si -1.35 -1.39 -1.21; Si 0.00 0.00 -2.56; Si -2.67 -0.03 0.29; Si 0.03 2.68 0.33; Si 2.69 0.01 0.32; Si -0.01 -2.69 0.32; H 1.20 -1.21 3.08; O -1.29 1.30 3.20; H -1.97 0.76 3.61"}, "structure with a surface bond to H opened": {"found": "Apart from the search, by a relaxation that began with the atom inside such a bond. Here one O–H bond has gone from 0.96 to 3.16 Å, with that H 1.61 Å from the adatom. Any other method relaxed this structure. The adatom then moved by 1.0 Å in PBEsol, so the methods' structures may differ.", "nearest_neighbours_A": "1 H at 1.61, 1 O at 1.85, 1 O at 2.08", "height_over_the_clean_slab's_outermost_atom_A": 0.06, "most_displaced_atom_of_the_slab_but_any_H_that_keeps_its_bond": "H, by 2.65 Å, with its neighbours 1 Fe at 1.61 Å", "adatom's_Hirshfeld_moment_muB": 3.67, "atoms_around_the_adatom_A": "Fe 0.00 0.00 0.00; H -0.77 1.07 0.92; O -0.43 -1.72 -0.53; O 1.88 0.66 -0.60; H 2.35 1.29 -0.04; Si -0.13 -2.29 -2.02; Si 2.54 0.34 -2.17; Si 0.76 -0.57 -3.38; H -3.51 1.03 -0.67; H -0.79 3.75 -0.67"}}, "in_the_other_searches": {"rev-vdW-DF2": {"lowest site": {"nearest_neighbours_A": "1 Si at 2.10, 1 Si at 2.25, 1 Si at 2.26, 1 Si at 2.34, 1 Si at 2.37, 2 Si at 2.45", "size_of_the_adatom's_moment_muB": 1.2}}, "PBEsol": {"lowest site": {"nearest_neighbours_A": "1 Si at 2.09, 1 Si at 2.25, 1 Si at 2.26, 1 Si at 2.30, 1 Si at 2.32, 2 Si at 2.44", "size_of_the_adatom's_moment_muB": 1.13}}}, "clean_surface": {"band_edges_on_a_Γ_centred_2x2_mesh_from_the_vacuum_eV": {"r²SCAN+rVV10": [-4.86, -3.55], "HSE06+D3(BJ)": [-5.15, -3.41]}, "the_same_at_the_k_points_of_the_adatom's_runs,_which_can_miss_the_edges": {"r²SCAN+rVV10": [-4.92, -3.38], "HSE06+D3(BJ)": [-5.21, -3.23]}}, "free_atom": {"moment_muB": {"r²SCAN+rVV10": 4.0, "rev-vdW-DF2": 4.0, "PBEsol": 4.0, "HSE06+D3(BJ)": 4.0}}, "notes_on_the_results": {"doubts": ["The search's lowest site opens no bond of the surface's caps. A separate start, with the atom inside one of the surface's bonds to H, ended with one O–H bond open, 0.24 eV higher in r²SCAN+rVV10. That is only a local minimum, and other such structures, which can be far lower, weren't sought.", "The search in r²SCAN+rVV10 ended with a site or path that DFT hadn't converged and that might change a barrier.", "The search in r²SCAN+rVV10 and PBEsol stopped at its limit of paths or time, with rival routes untraced, so a barrier may be too high.", "The search met a structure in which the atom has gone beneath the surface, or displaced or reacted with its atoms, and which is 0.21 eV lower in r²SCAN+rVV10 and 0.11 eV lower in PBEsol. So any barriers are those of a metastable adatom, and the barrier to that structure, which wasn't calculated, may be lower.", "In r²SCAN+rVV10 a path between sites that is lower than the hop leads down into a rearranged structure, on the corrected potential. It wasn't counted as a hop, so the atom may well sink or react before it hops, and no rates are given.", "At the lowest site the atom lies within the top layers, with six or more of their atoms around it, so it is no ordinary adatom.", "In r²SCAN+rVV10 the saddle of the hop in another direction has partly filled or nearly touching levels, so the energy and moment there may depend on the cell and the k-mesh, and no polaron was sought.", "In HSE06+D3(BJ) the saddle of the hop in another direction has partly filled or nearly touching levels, so the energy and moment there may depend on the cell and the k-mesh, and no polaron was sought."]}, "run_times": ["r²SCAN+rVV10 relaxation of a clean slab (84 atoms): 84 s on 16 vCPUs (AMD EPYC).", "search for sites and paths on the learned potential PET-OMat-S v1.0.0 (85 atoms): 4,002 s on 8 vCPUs (AMD EPYC).", "r²SCAN+rVV10 single points that steer the search in the DFT code, 77 runs (85 atoms): 101 to 1,586 s each on 16 vCPUs (AMD EPYC, AMD EPYC 9755, Intel Xeon, Intel Xeon 6975P-C, Intel Xeon Platinum 8488C).", "search for sites and paths on the learned potential PET-OMat-S v1.0.0, corrected to the DFT points so far, 20 runs (85 atoms): 2,363 to 13,152 s each on 16 vCPUs (AMD EPYC, Intel Xeon).", "r²SCAN+rVV10 points that settle a minimum, and its search for lower states, in the DFT code, 13 runs (85 atoms): 356 to 2,429 s each on 16 vCPUs (AMD EPYC, Intel Xeon).", "r²SCAN+rVV10 points that settle a saddle, and its search for lower states, in the DFT code, 12 runs (85 atoms): 153 to 2,940 s each on 16 vCPUs (AMD EPYC, Intel Xeon).", "search for sites between the caps, on the learned potential PET-OMat-S v1.0.0 (85 atoms): 289 s on 16 vCPUs (AMD EPYC).", "search for sites between the caps, on the learned potential PET-MAD-S v1.6.0 (85 atoms): 247 s on 16 vCPUs (AMD EPYC).", "r²SCAN+rVV10 points that settle a minimum, and its search for lower states, in the DFT code, 21 runs (85 atoms): 40 to 107 s each on one H100.", "r²SCAN+rVV10 single points that steer the search in the DFT code, 72 runs (85 atoms): 11 to 32 s each on one H100.", "r²SCAN+rVV10 points that settle a saddle, and its search for lower states, in the DFT code, 23 runs (85 atoms): 28 to 282 s each on one H100.", "r²SCAN+rVV10 single point of a clean slab, with the search for lower states, in the DFT code (84 atoms): 50 s on 16 vCPUs (AMD EPYC).", "r²SCAN+rVV10 states of a free atom in the DFT code (1 atoms): 213 s on 8 vCPUs (AMD EPYC).", "r²SCAN+rVV10 single point of a clean slab, for its band edges, in the DFT code (84 atoms): 11 s on one H200.", "rev-vdW-DF2 relaxation of a clean slab, 2 runs (84 atoms): 27 to 84 s each on 16 vCPUs (AMD EPYC).", "rev-vdW-DF2 points that settle a minimum, and its search for lower states, in the DFT code, 5 runs (85 atoms): 28 to 68 s each on one H100.", "PBEsol relaxation of a clean slab, 2 runs (84 atoms): 25 to 59 s each on 16 vCPUs (AMD EPYC, Intel Xeon).", "PBEsol points that settle a minimum, and its search for lower states, in the DFT code, 6 runs (85 atoms): 33 to 66 s each on one H100.", "r²SCAN+rVV10 single points for the adatom's vibrations in the DFT code, 2 runs (85 atoms): 27 to 29 s each on one H100.", "rev-vdW-DF2 single point of a clean slab, with the search for lower states, in the DFT code (84 atoms): 55 s on 16 vCPUs (AMD EPYC).", "rev-vdW-DF2 states of a free atom in the DFT code (1 atoms): 270 s on 8 vCPUs (AMD EPYC).", "rev-vdW-DF2 points that settle a saddle, and its search for lower states, in the DFT code, 4 runs (85 atoms): 33 to 141 s each on one H100.", "rev-vdW-DF2 single points that steer the search in the DFT code, 21 runs (85 atoms): 11 to 111 s each on one H100.", "PBEsol single point of a clean slab, with the search for lower states, in the DFT code (84 atoms): 62 s on 16 vCPUs (AMD EPYC).", "PBEsol states of a free atom in the DFT code (1 atoms): 42 s on 8 vCPUs (AMD EPYC).", "PBEsol points that settle a saddle, and its search for lower states, in the DFT code, 5 runs (85 atoms): 44 to 88 s each on one H100.", "search for sites and paths on the learned potential PET-OMAD-S v1.0.0, corrected to the DFT points so far, 3 runs (85 atoms): 6,746 to 10,401 s each on 16 vCPUs (AMD EPYC).", "PBEsol single points that steer the search in the DFT code, 32 runs (85 atoms): 13 to 38 s each on one H100.", "HSE06+D3(BJ) single point of a clean slab, with the search for lower states, in the DFT code (84 atoms): 31 s on one H100.", "HSE06+D3(BJ) states of a free atom in the DFT code (1 atoms): 283 s on 8 vCPUs (Intel Xeon).", "HSE06+D3(BJ) single point of a clean slab, for its band edges, in the DFT code (84 atoms): 13 s on one H100.", "HSE06+D3(BJ) single points, with the search for lower states, in the DFT code (85 atoms): 82 s on one H100."]}